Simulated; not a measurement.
{"formula": "Sr2TaN3", "space_group": "Cmc2_1", "property": "piezoelectric response", "method": {"name": "r²SCAN, from the Berry phases and stresses of strained cells, the Born charges and the vibrations at Γ, at 0 K", "program": "dft", "known_error": "In our tests of r²SCAN on three crystals like wurtzite, d₃₃ was 2 to 20% from the measured one, and a soft crystal's coefficients, or those whose electrons' and atoms' parts largely cancel, can be much further off."}, "notes": ["The coefficients are the independent ones of one domain, in Voigt's notation, with x along a and y in the plane of a and b. e is for a held strain, and d for a free crystal. Both change sign in the inverted crystal.", "The values leave out spin–orbit coupling.", "The remaining notes are on the crystal's structure and ground state.", "The gap in r²SCAN is typically 20 to 30% too narrow, by our tests."], "structure": {"cell": {"a": 11.783, "b": 6.869, "c": 5.579}, "sites": [["Sr", "8b", 0.1612, 0.1703, 0], ["Ta", "4a", 0, 0.345, 0.4732], ["N", "4a", 0, 0.3933, 0.1271], ["N", "8b", 0.1366, 0.198, 0.5318]], "relaxed_in": "r²SCAN", "starting_structure": "a guess, made by putting other elements into another crystal's structure, and relaxing or resizing it with learned potentials"}, "values": {"largest_longitudinal_e_C_per_m2": 1.06, "largest_longitudinal_d_pC_per_N": 21.7, "largest_shear_d_pC_per_N": 25.2, "size_of_hydrostatic_d_pC_per_N": 4.5, "largest_longitudinal_g_mV_m_per_N": 149, "largest_thickness_coupling_k2_percent": 8.6, "largest_shear_thickness_coupling_k2_percent": 14.3, "largest_clamped_film_e31f_C_per_m2": 1.25, "largest_harvesting_figure_GPa": 12.6, "e_C_per_m2": {"e15": 0.2, "e24": 0.12, "e31": 0.44, "e32": 0.5, "e33": -1.06}, "d_pC_per_N": {"d15": 4.3, "d24": 2.1, "d31": 6.7, "d32": 10.5, "d33": -21.7}, "elastic_constants_GPa": {"C11": 140, "C12": 84.3, "C13": 63.8, "C22": 147, "C23": 74.3, "C33": 105, "C44": 54.9, "C55": 47.2, "C66": 19.2}}, "ground_state": {"method": "r²SCAN", "program": "dft", "energy_above_hull_meV_per_atom": 0, "magnetic_order": "none"}, "notes_on_the_results": {"notes": ["The longitudinal e is largest in size along c, at −1.06 C/m². Of that, +0.57 comes from the electrons with the atoms held, and −1.63 from the atoms' shifts.", "A plate's most nearly longitudinal thickness vibration has a coupling k² of up to 8.6%, with the plate's normal along c. Along it, the static permittivity with the cell held is 12.9, and the stiffness against stretching is 105 GPa. A shear thickness vibration's k² is up to 14.3%, with the normal along (x, y, z) = (0.00, 0.57, 0.82). Its motion is along (x, y, z) = (0.00, 0.73, −0.68), with an e of 0.67 C/m² in size and a stiffness at zero field of 26.1 GPa. The static permittivity along that normal is 11.7.", "In a film that its substrate holds in the plane, the transverse coefficient e₃₁,f, which is the charge on its faces for a stretch in the plane, is up to 1.25 C/m² in size, with the film's normal along c. With that normal, e₃₁,f is +1.25 C/m² for a stretch along (x, y, z) = (0.00, 1.00, 0.00), against +1.09 for one across that. Of the +1.25, −0.74 comes from the electrons with the atoms held, and +1.99 from the atoms' shifts. The harvesting figure e₃₁,f²/ε is up to 12.6 GPa, with the normal along c, where the film's relative permittivity is 14.1.", "In size, the largest longitudinal d is 21.7 pC/N, along c. The largest voltage coefficient g of a plate with electrodes on its faces, which is d over the free crystal's permittivity, both along its normal, is 149 mV m/N, along c. The largest shear coefficient of any cut is 25.2 pC/N in size, with the field along (x, y, z) = (0.00, 0.57, 0.82), and the shear in a plane that contains the field. The hydrostatic coefficient, which is the polarisation that an equal pressure on all sides gives, is 4.5 pC/N in size. For a field along the polar axis, in whichever sense gives the larger result, the least of the three principal strain coefficients is −10.5 pC/N."]}, "run_times": {"this_property": ["r²SCAN DFPT Γ-point phonons, permittivity and Born charges with their ground state (12 atoms, 72 k-points, further k-points of its own for the field's response): 28 s on 16 vCPUs (AMD EPYC).", "r²SCAN single point with Berry-phase polarisation, 7 runs (12 atoms, 80 k-points): 9 to 67 s each on 4 vCPUs, summing to 2.7 min.", "Together these used 18 vCPU-minutes."]}}